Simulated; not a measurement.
{"property": "hyperfine couplings of a paramagnetic defect, as ESR and ENDOR would see them", "host": "wurtzite AlN", "formula": "AlN", "defect": "Pd on a site of Al", "symbol": "Pd_Al", "charge": -1, "spin_S": "1", "method": "Every coupling is calculated by DFT, and not measured, in the plane-wave PAW program VASP 6.6.1 (a patched build), with the tensors as in Szász, Hornos, Marsman and Gali (Phys. Rev. B 88, 075202). Each is under its method's name: the screened hybrid HSE06; DD-PBE0, an unscreened hybrid with a share of 1/ε∞ = 0.236 of exact exchange (with ε∞ from r²SCAN in our DFT code); the meta-GGA r²SCAN; or the GGA PBEsol. With less exact exchange a trapped carrier tends to spread further. The cell has 160 sites, on r²SCAN's lattice from our DFT code, with the Γ point alone, a cutoff of 400 eV and the PAW files Al_GW, N and Pd_sv_GW. The starting structure and the spin came from an earlier search over sites, shapes and spins, in r²SCAN and HSE06 in our DFT code. HSE06 relaxed it at that spin, aiming at forces under 0.05 eV/Å. Each method was then made self-consistent at that one structure and spin, from HSE06's orbitals. To show the one k-point's error, which is probably smaller in the hybrids, PBEsol was also run on a 2×2×2 Monkhorst–Pack mesh. The contact term includes VASP's perturbative term for the core's polarisation at N and Pd, which VASP finds with a GGA's potential in every method. It leaves out the frozen core's polarisation at Al. No quadrupole coupling is given for Pd, as the field gradient there depends too much on the PAW file or on spin–orbit coupling. No zero-field splitting is given, since this method can't give one for spins on heavier atoms or on separate anions. The calculation is scalar-relativistic, with no spin–orbit coupling, and so has no g shift and no orbital term. It has no vibrations either. Nuclear spins, moments and abundances are from EasySpin's table, after Stone (IAEA INDC(NDS)-0658 and 0650).", "lab_check": "For transition-metal guests' own nuclei, the method missed its check against 28 measured couplings: HSE06's median error in a coupling's size was 39%, with 8 within 30%. DD-PBE0's was 39%, r²SCAN's 51% and PBEsol's 48%. Even the 16 d³ and d⁵ ions of V to Fe, which have little orbital moment, were all too small in size in HSE06, by 30 to 57%. The 5 d⁷ and d⁸ ions of Co, Ni and Cu, whose orbital term is left out, were all too large, by 15 to 216%. For nuclei other than transition-metal guests' own, the method passed its check against 73 measured couplings of 45 centres: HSE06's median error in a coupling's size was 7%, with 65 within 30%. DD-PBE0's was 7%, r²SCAN's 10% and PBEsol's 19%. HSE06's median error in 16 measured quadrupole couplings' sizes was 8%, and 58 of 71 centres had the point group of their source's model. Signs weren't checked, and many of the measured values were read from abstracts or from others' tables. Another 8 measured centres have no finished calculation.", "known_error": "In tests in HSE06 on a few centres, the largest coupling of the atom with the most spin changed by up to 7% in a cell twice as large (5 centres, in SiC, AlN, Si₃N₄ and HfO₂), by up to 3% with a higher cutoff and finer grids (9 centres), and by under 1% when relaxed further (10). In the first two of those tests, weaker couplings changed by up to 11% and 6%. All of those were at the Γ point. For five more centres in smaller cells of InGaZnO₄, In₂O₃ and ZnO, three of them at a mean-value point, the higher cutoff and finer grids changed none by over 4%. In narrower gaps the spin reaches further, and the errors are larger: for Se⁺ in Si, in PBEsol, 512 sites on a mesh changed the nearest Si's coupling by about 20%, and a weaker one by over a factor of two. Each PAW file was tested on a few small radicals or free ions, against all-electron X2C in PySCF in the same functional, with the coupling's operator by our own code. Each isotope below has VASP's error in a for the worst test with s-like spin, and for the worst with pure p or d spin, whose a comes from polarisation alone, where there was such a test. Those errors are percentages of the all-electron HSE06 value, and a positive one lies on the side away from zero. With p or d spin, much of r²SCAN's and PBEsol's difference from HSE06 in a is this error in the core's treatment, so b and the atoms' spins compare the functionals more fairly. The field gradients weren't tested in that way. Quadrupole couplings of B, Zn, Ga, Ge and In may be somewhat off. Searching 47 defects again, with three times the random moves, found a state that was over 0.1 eV lower at 5 of their 154 stable charges (3%), all in oxides.", "definitions": "Couplings are for H = S·A·I, with the state's whole spin S, and include the sign of the isotope's magnetic moment. The isotropic part a is the contact term. The axial part b is half of the dipolar principal value of largest size, so an axial tensor has a + 2b along its axis and a − b across it. At g = 2, 28.0 MHz splits a line by 1 mT. Vzz is the electric field gradient's principal value of largest size, and η is |Vxx − Vyy|/|Vzz|. In the methods other than HSE06, b and Vzz are from the principal values whose axes lie nearest to HSE06's. An atom's spin is the net spin, in electrons, of all the space that is nearer to it than to any other atom, so a vacancy's is shared among its neighbours. The parts by angular momentum are those within its PAW sphere, which misses much of a diffuse orbital and can take in some of a neighbour's. Places are in Å from the defect's middle. They and the axes are in the Cartesian frame of the primitive cell below. A small v is a vacancy.", "notes": ["Spin lies in the d shell of Pd. Except in high-spin d⁵ and octahedral d³, the missing orbital term can change its couplings by up to a factor of three, or even their sign.", "The quadrupole coupling of Al may be somewhat too small, through its PAW file."], "structure_in_HSE06": {"in_words": "One Pd lies on a 4-fold site of Al, with 4 N at 2.13 to 2.16 Å.", "atoms_as_element_x_y_z_spin": ["Pd 0.00 0.00 0.00 1.17", "N -1.76 -1.03 -0.63 0.22", "N 1.72 -1.10 -0.64 0.12", "N -0.04 -0.03 2.14 0.20", "N -0.08 2.06 -0.64 0.12"]}, "spin_on_all_atoms_by_element": {"HSE06": {"Al": 0.07, "N": 0.76, "Pd": 1.17}, "DD-PBE0": {"Al": 0.07, "N": 0.77, "Pd": 1.16}, "r²SCAN": {"Al": 0.07, "N": 0.83, "Pd": 1.1}, "PBEsol": {"Al": 0.11, "N": 0.89, "Pd": 1.0}, "PBEsol on the mesh": {"Al": 0.11, "N": 0.89, "Pd": 1.0}}, "isotopes": {"¹⁰⁵Pd": {"I": "5/2", "γ/2π_MHz/T": -1.959, "Q_barn": 0.66, "natural_abundance_percent": 22.33, "tests_on_radicals": {"with pure d spin": {"all_electron_a_in_HSE06_MHz": 134, "VASP's_error_percent": {"HSE06": 2, "r²SCAN": 11, "PBEsol": 0}}}}, "¹⁴N": {"I": "1", "γ/2π_MHz/T": 3.078, "Q_barn": 0.02044, "natural_abundance_percent": 99.632, "tests_on_radicals": {"with s-like spin": {"all_electron_a_in_HSE06_MHz": 127, "VASP's_error_percent": {"HSE06": 2, "r²SCAN": 13, "PBEsol": 5}}, "with pure p spin": {"all_electron_a_in_HSE06_MHz": 26.2, "VASP's_error_percent": {"HSE06": 6, "r²SCAN": 67, "PBEsol": 22}}, "VASP's_error_in_b_in_HSE06_percent": 3}}, "²⁷Al": {"I": "5/2", "γ/2π_MHz/T": 11.103, "Q_barn": 0.1466, "natural_abundance_percent": 100.0, "tests_on_radicals": {"with s-like spin": {"all_electron_a_in_HSE06_MHz": 640, "VASP's_error_percent": {"HSE06": -1, "r²SCAN": -5, "PBEsol": 0}}, "with pure p spin": {"all_electron_a_in_HSE06_MHz": -118, "VASP's_error_percent": {"HSE06": 4, "r²SCAN": 11, "PBEsol": -4}}, "VASP's_error_in_b_in_HSE06_percent": 0}}}, "about_the_shells": "No symmetry was imposed on the runs. The approximate point group has those of the crystal's operations that keep the nearby atoms within 0.07 Å (0.2 Å in a flexible network, if its bonds match), and the main spins and their couplings within 15%, in HSE06 or on a mesh if one was run. Spins and tensors are averaged over it, since the supercell and its k-point often have less symmetry than the defect. Where they split like nuclei by more than that, the group found is too low. A shell is the nuclei of one element that lie about as far from the defect's middle and whose principal values match within about 5% of the largest, by symmetry or by chance. Its values are their mean, and its place, neighbours and axis are those of one of them. Only the defect's own atoms, those with the most spin and the most strongly coupled are given, and none that lies nearly as close to the defect's image in the next cell. The values are for one frozen structure, whose spin can be gathered on fewer atoms than ESR finds. A real centre that hops or tunnels between like distortions shows their average, and one on another of the host's sites may differ.", "approximate_point_group": "Cs", "shells": [{"nucleus": "¹⁰⁵Pd", "count": 1, "role": "the defect's own and the one with the most spin in HSE06", "place_Å": "0.00 0.00 0.00", "neighbours": "4 N at 2.13 to 2.16 Å", "spin_on_each_atom": {"HSE06": 1.168, "DD-PBE0": 1.162, "r²SCAN": 1.098, "PBEsol": 0.996, "PBEsol on the mesh": 1.002}, "spin_in_its_sphere_in_HSE06": {"s": -0.001, "p": 0.031, "d": 1.031, "f": 0.001}, "isotropic_a_MHz": {"HSE06": 69.0, "DD-PBE0": 69.5, "r²SCAN": 69.4, "PBEsol": 30.7, "PBEsol on the mesh": 30.8}, "core's_part_of_a_in_HSE06_MHz": 18.8, "axial_b_MHz": {"HSE06": -11.0, "DD-PBE0": -10.9, "r²SCAN": -9.66, "PBEsol": -10.5, "PBEsol on the mesh": -10.7}, "principal_values_in_HSE06_MHz": [83.0, 76.8, 47.1], "axis_of_b_in_HSE06": "0.51 0.29 0.81"}, {"nucleus": "¹⁴N", "count": 2, "place_Å": "-1.76 -1.03 -0.63", "from_the_nearest_atom_with_the_most_spin_Å": 2.13, "neighbours": "3 Al at 1.84 to 1.85 Å and 1 Pd at 2.13 Å", "spin_on_each_atom": {"HSE06": 0.208, "DD-PBE0": 0.208, "r²SCAN": 0.219, "PBEsol": 0.227, "PBEsol on the mesh": 0.227}, "spin_in_its_sphere_in_HSE06": {"s": 0.01, "p": 0.136}, "isotropic_a_MHz": {"HSE06": 11.6, "DD-PBE0": 11.4, "r²SCAN": 13.7, "PBEsol": 9.14, "PBEsol on the mesh": 9.44}, "core's_part_of_a_in_HSE06_MHz": -5.05, "axial_b_MHz": {"HSE06": 4.89, "DD-PBE0": 4.9, "r²SCAN": 5.14, "PBEsol": 4.94, "PBEsol on the mesh": 4.96}, "principal_values_in_HSE06_MHz": [21.4, 7.25, 6.17], "axis_of_b_in_HSE06": "0.81 0.47 0.34", "quadrupole_coupling_eQVzz/h_MHz": {"HSE06": 1.89, "DD-PBE0": 1.9, "r²SCAN": 1.95, "PBEsol": 2.09, "PBEsol on the mesh": 2.09}, "η_in_HSE06": 0.15}, {"nucleus": "¹⁴N", "count": 2, "place_Å": "1.72 -1.10 -0.64", "from_the_nearest_atom_with_the_most_spin_Å": 2.14, "neighbours": "3 Al at 1.81 to 1.85 Å and 1 Pd at 2.14 Å", "spin_on_each_atom": {"HSE06": 0.116, "DD-PBE0": 0.117, "r²SCAN": 0.127, "PBEsol": 0.135, "PBEsol on the mesh": 0.133}, "spin_in_its_sphere_in_HSE06": {"s": 0.004, "p": 0.074}, "isotropic_a_MHz": {"HSE06": 3.8, "DD-PBE0": 3.73, "r²SCAN": 5.3, "PBEsol": 2.59, "PBEsol on the mesh": 2.64}, "core's_part_of_a_in_HSE06_MHz": -2.83, "axial_b_MHz": {"HSE06": 2.29, "DD-PBE0": 2.29, "r²SCAN": 2.47, "PBEsol": 2.36, "PBEsol on the mesh": 2.36}, "principal_values_in_HSE06_MHz": [8.37, 2.34, 0.68], "axis_of_b_in_HSE06": "0.88 -0.01 -0.47", "quadrupole_coupling_eQVzz/h_MHz": {"HSE06": 1.06, "DD-PBE0": 1.06, "r²SCAN": 1.11, "PBEsol": 1.23, "PBEsol on the mesh": 1.22}, "η_in_HSE06": 0.38}, {"nucleus": "²⁷Al", "count": 1, "place_Å": "-0.04 -0.03 -4.94", "from_the_nearest_atom_with_the_most_spin_Å": 4.94, "neighbours": "4 N at 1.89 to 1.91 Å", "spin_on_each_atom": {"HSE06": 0.005, "DD-PBE0": 0.005, "r²SCAN": 0.005, "PBEsol": 0.006, "PBEsol on the mesh": 0.006}, "spin_in_its_sphere_in_HSE06": {"s": 0.001, "p": 0.002, "d": 0.001}, "isotropic_a_MHz": {"HSE06": 5.17, "DD-PBE0": 5.28, "r²SCAN": 6.11, "PBEsol": 6.87, "PBEsol on the mesh": 6.78}, "axial_b_MHz": {"HSE06": 0.67, "DD-PBE0": 0.68, "r²SCAN": 0.72, "PBEsol": 0.78, "PBEsol on the mesh": 0.79}, "principal_values_in_HSE06_MHz": [6.51, 4.5, 4.48], "axis_of_b_in_HSE06": "-0.02 -0.01 1.00", "quadrupole_coupling_eQVzz/h_MHz": {"HSE06": 1.41, "DD-PBE0": 1.41, "r²SCAN": 1.4, "PBEsol": 1.34, "PBEsol on the mesh": 1.3}, "η_in_HSE06": 0.07}, {"nucleus": "¹⁴N", "count": 1, "place_Å": "-0.04 -0.02 -3.04", "from_the_nearest_atom_with_the_most_spin_Å": 3.04, "neighbours": "4 Al at 1.90 to 1.91 Å", "spin_on_each_atom": {"HSE06": 0.032, "DD-PBE0": 0.032, "r²SCAN": 0.034, "PBEsol": 0.038, "PBEsol on the mesh": 0.038}, "spin_in_its_sphere_in_HSE06": {"s": 0.003, "p": 0.02}, "isotropic_a_MHz": {"HSE06": 4.24, "DD-PBE0": 4.25, "r²SCAN": 4.96, "PBEsol": 4.8, "PBEsol on the mesh": 4.75}, "core's_part_of_a_in_HSE06_MHz": -0.69, "axial_b_MHz": {"HSE06": 0.81, "DD-PBE0": 0.81, "r²SCAN": 0.85, "PBEsol": 0.86, "PBEsol on the mesh": 0.87}, "principal_values_in_HSE06_MHz": [5.86, 3.5, 3.36], "axis_of_b_in_HSE06": "0.05 0.03 1.00", "quadrupole_coupling_eQVzz/h_MHz": {"HSE06": 0.15, "DD-PBE0": 0.15, "r²SCAN": 0.15, "PBEsol": 0.16, "PBEsol on the mesh": 0.13}, "η_in_HSE06": 0.74}, {"nucleus": "²⁷Al", "count": 2, "place_Å": "-1.60 -2.73 0.03", "from_the_nearest_atom_with_the_most_spin_Å": 3.17, "neighbours": "4 N at 1.84 to 1.90 Å", "spin_on_each_atom": {"HSE06": 0.004, "DD-PBE0": 0.004, "r²SCAN": 0.004, "PBEsol": 0.006, "PBEsol on the mesh": 0.006}, "spin_in_its_sphere_in_HSE06": {"s": -0.001, "p": -0.001, "d": 0.003}, "isotropic_a_MHz": {"HSE06": -5.18, "DD-PBE0": -5.12, "r²SCAN": -5.6, "PBEsol": -4.4, "PBEsol on the mesh": -3.76}, "axial_b_MHz": {"HSE06": 0.37, "DD-PBE0": 0.37, "r²SCAN": 0.35, "PBEsol": 0.34, "PBEsol on the mesh": 0.32}, "principal_values_in_HSE06_MHz": [-5.8, -5.3, -4.44], "axis_of_b_in_HSE06": "0.49 0.87 0.02", "quadrupole_coupling_eQVzz/h_MHz": {"HSE06": -4.78, "DD-PBE0": -4.79, "r²SCAN": -4.65, "PBEsol": -4.61, "PBEsol on the mesh": -4.63}, "η_in_HSE06": 0.26}, {"nucleus": "²⁷Al", "count": 2, "place_Å": "1.51 -0.94 2.53", "from_the_nearest_atom_with_the_most_spin_Å": 3.09, "neighbours": "4 N at 1.85 to 1.91 Å", "spin_on_each_atom": {"HSE06": 0.003, "DD-PBE0": 0.003, "r²SCAN": 0.003, "PBEsol": 0.005, "PBEsol on the mesh": 0.005}, "spin_in_its_sphere_in_HSE06": {"s": -0.001, "p": -0.001, "d": 0.002}, "isotropic_a_MHz": {"HSE06": -3.56, "DD-PBE0": -3.5, "r²SCAN": -3.94, "PBEsol": -2.88, "PBEsol on the mesh": -2.87}, "axial_b_MHz": {"HSE06": 0.43, "DD-PBE0": 0.43, "r²SCAN": 0.41, "PBEsol": 0.38, "PBEsol on the mesh": 0.39}, "principal_values_in_HSE06_MHz": [-4.26, -3.71, -2.7], "axis_of_b_in_HSE06": "0.47 -0.36 0.81", "quadrupole_coupling_eQVzz/h_MHz": {"HSE06": -4.53, "DD-PBE0": -4.54, "r²SCAN": -4.4, "PBEsol": -4.37, "PBEsol on the mesh": -4.38}, "η_in_HSE06": 0.81}, {"nucleus": "²⁷Al", "count": 2, "place_Å": "1.53 -2.76 0.03", "from_the_nearest_atom_with_the_most_spin_Å": 3.16, "neighbours": "4 N at 1.81 to 1.90 Å", "spin_on_each_atom": {"HSE06": -0.001, "DD-PBE0": -0.001, "r²SCAN": -0.001, "PBEsol": 0.001, "PBEsol on the mesh": 0.001}, "isotropic_a_MHz": {"HSE06": 2.34, "DD-PBE0": 2.39, "r²SCAN": 2.25, "PBEsol": 2.47, "PBEsol on the mesh": 2.49}, "axial_b_MHz": {"HSE06": 0.61, "DD-PBE0": 0.61, "r²SCAN": 0.6, "PBEsol": 0.58, "PBEsol on the mesh": 0.59}, "principal_values_in_HSE06_MHz": [3.56, 1.82, 1.64], "axis_of_b_in_HSE06": "-0.34 0.93 -0.16", "quadrupole_coupling_eQVzz/h_MHz": {"HSE06": -5.91, "DD-PBE0": -5.92, "r²SCAN": -5.75, "PBEsol": -5.79, "PBEsol on the mesh": -5.75}, "η_in_HSE06": 0.25}], "agreement_between_methods": {"about": "Each is against HSE06. The overlap is 1 − Σ|s − s′|/Σ(|s| + |s′|) over all atoms, and is 1 where their spins are the same. The counts and the mean are over the shells above that have a principal value of 5 MHz or more in HSE06, and the mean is of the changes' sizes, in the principal value whose axis lies nearest to that of HSE06's largest. DD-PBE0 has nearly HSE06's share of exact exchange in this host, so their agreement is little test.", "DD-PBE0": {"overlap_of_the_atoms'_spins": 1.0, "shells_with_the_same_sign_of_a": "6 of 6", "same_strongest_shell": true, "mean_change_in_the_largest_principal_value_percent": 1}, "r²SCAN": {"overlap_of_the_atoms'_spins": 0.96, "shells_with_the_same_sign_of_a": "6 of 6", "same_strongest_shell": true, "mean_change_in_the_largest_principal_value_percent": 12}, "PBEsol": {"overlap_of_the_atoms'_spins": 0.91, "shells_with_the_same_sign_of_a": "6 of 6", "same_strongest_shell": true, "mean_change_in_the_largest_principal_value_percent": 20}}, "host_crystal": {"space_group": "P6_3mc", "primitive_cell_Å": ["3.1071 0.0000 0.0000", "-1.5536 2.6908 0.0000", "0.0000 0.0000 4.9789"], "supercell_matrix": [[-4, 0, 0], [1, -2, 2], [2, 5, 0]], "nearest_image_Å": 12.4}, "run_times": ["a rough start in PBEsol or PBEsol+U, an HSE06 relaxation, and the couplings in HSE06 and then in the three other methods, and in PBEsol on a mesh, in VASP (160 atoms): 3,692 s on 16 vCPUs (AMD EPYC)."]}